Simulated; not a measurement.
{"reaction": "Sb(SiMe3)3 + HF → Sb(SiMe3)2F + SiHMe3", "what": "Exchange of SiMe3 in tris(trimethylsilyl)antimony with HF, in the gas", "ligands": {"SiMe3": "trimethylsilyl"}, "about": "Each species is calculated as one uncharged molecule in vacuum, in its lowest form found, whatever its form in a real solid, liquid or vapour. Molecules are chosen to fill series, and some have never been made.", "series": ["Exchange of X in SbX3 with HF, in the gas", "Exchange of SiMe3 in Sb(SiMe3)3 with a co-reactant, in the gas"], "method": {"program": "The DFT code, in Gaussian basis sets, with all electrons and scalar relativity (X2C).", "structures": "Shapes, conformers and spins were searched with the learned potential OrbMol-v2. The lowest few of each spin were then relaxed in PBE0-D3(BJ), which also gave the harmonic vibrations. That used x2c-TZVPPall on C and H, and the energies' basis on other atoms.", "energies": "Single points on those structures, each with a search for lower electronic states, in x2c-TZVPPall (quadruple zeta from K on) with added diffuse functions, and with no counterpoise correction. Open shells are unrestricted, and so is a singlet where that lowers it. Each species has the spin that is lowest in ωB97M-V, which is the main method. ωB97M(2) is a double hybrid.", "CCSD(T)": "On restricted Hartree–Fock orbitals, in x2c-TZVPPall, plus MP2's change on going to x2c-QZVPPall with added diffuse functions. Hf to Hg instead have cc-pwCVTZ-PP and cc-pwCVQZ-PP, with core potentials. The valence is correlated, with any shells just under it, and the rest is frozen. It isn't extrapolated to a complete basis.", "thermal_terms": "An ideal gas at 1 bar, of rigid rotors with PBE0-D3(BJ)'s unscaled harmonic vibrations. The entropy of modes under about 100 cm⁻¹ is damped by Grimme's formula. Only one conformer counts, so entropies and free energies of floppy molecules are rough. All the methods share these terms, and the spin–orbit shift.", "charges_and_bond_orders": "Intrinsic charges and spin populations come from the DFT code's own form of intrinsic atomic orbitals, and bond orders are Wiberg–Mayer indices in similar orbitals.", "spin_orbit_coupling": "Its shift is that of self-consistent two-component PBE0, in a triple-zeta basis with spin–orbit core potentials on heavy atoms. A light degenerate radical has its first-order lowering instead, and a free F, Cl or Br atom has its hydride's shift plus that lowering (an atom's from the DFT code's built-in PBE atom)."}, "check_against_measurements": "This reaction counts as unchecked, as the check had too few cases like it. On 30 measured exchange enthalpies (nearly all the mean, per ligand, of replacing all of a centre's halides, methyls or hydrides with HF or water), ωB97M-V is off by a mean of 5 kJ/mol (11%), and passes the marks that were set beforehand.", "check_of_the_search": "Of 139 random reactions that were searched again, with 2.5 times the effort and other random starts, 0 of 263 species and 2 of 32 saddles came out over 4 kJ/mol lower. The largest fall in a barrier was 41 kJ/mol (13%). The reaction enthalpies moved by a mean of 0.1 kJ/mol (0.04%). That leaves out 1 whose repeat hadn't ended.", "products_less_reactants": {"enthalpy_at_298_K_kJ_per_mol": {"ωB97M-V": 22.3, "PBE0-D3(BJ)": 38.9, "r²SCAN-D4": 16.6, "ωB97M(2)": 27.3, "CCSD(T)": 37.0}, "agreement": "The 5 values agree on its sign. They span 22 kJ/mol, or 100% of ωB97M-V's.", "its_parts_kJ_per_mol": {"ωB97M-V electronic energy": 29.4, "spin–orbit shift": -0.2, "PBE0-D3(BJ) zero-point energy": -3.0, "heating to 298 K": -4.0}, "PBE0-D3(BJ)_entropy_at_298_K_J_per_mol_K": 55, "ωB97M-V_Gibbs_energy_at_1_bar_kJ_per_mol": {"298 K": 6, "500 K": -6, "700 K": -17}, "D3(BJ)_dispersion's_part_of_PBE0's_value_kJ_per_mol": 27.8}, "barrier": {"path": "One step, in the reactant's spin, in which one molecule of the co-reactant binds to the centre, and passes a hydrogen to the leaving ligand's donor atom. No other mechanism was searched, and one may be faster. Any complex of the two reactants isn't calculated here. Where a Lewis acid meets a base such as NH3 or H2O, the barrier from their complex can be higher by 100 kJ/mol or more.", "search": "It's the lowest found in 32 tries with the learned potential OrbMol-v2, refined in PBE0-D3(BJ). Only the potential's own saddle, which lies close by, was followed downhill to both sides.", "check_against_measurements": "This kind of step is unchecked, as the check had no such case. A check on 9 measured activation energies (of β-hydride elimination from alkyls of B, Al and Ga, and of the decay of SiH4, Si2H6 and GeH4) missed its marks, as only 5 gave a saddle in PBE0. With ωB97M-V added for such saddles, 9 of the same cases give one, and ωB97M-V is off by a mean of 10 kJ/mol (6.3%), and most on Si2H6, whose saddle lies under its products. Its changes between like molecules are 83% off, and too few are clear for a verdict.", "from_the_separate_reactants_to_the_saddle_without_tunnelling": {"enthalpy_at_298_K_kJ_per_mol": {"ωB97M-V": 189.9, "PBE0-D3(BJ)": 188.3, "r²SCAN-D4": 167.7, "ωB97M(2)": 197.7, "CCSD(T)": 205.5}, "agreement": "The 5 values agree on its sign. They span 38 kJ/mol, or 20% of ωB97M-V's.", "its_parts_kJ_per_mol": {"ωB97M-V electronic energy": 200.6, "spin–orbit shift": -0.7, "PBE0-D3(BJ) zero-point energy": -6.7, "heating to 298 K": -3.3}, "PBE0-D3(BJ)_entropy_at_298_K_J_per_mol_K": -125, "ωB97M-V_Gibbs_energy_at_1_bar_kJ_per_mol": {"298 K": 227, "500 K": 254, "700 K": 280}, "D3(BJ)_dispersion's_part_of_PBE0's_value_kJ_per_mol": -4.7}, "saddle_in_PBE0-D3(BJ)": {"imaginary_wavenumber_cm⁻¹": 869, "breaking": [{"bond": "F–H", "length_Å": 1.465, "order": 0.13}, {"bond": "Sb–Si", "length_Å": 3.033, "order": 0.3}], "forming": [{"bond": "Si–H", "length_Å": 1.66, "order": 0.48}, {"bond": "Sb–F", "length_Å": 2.462, "order": 0.15}], "moving_hydrogen's_intrinsic_charge_e": 0.06, "centre's_intrinsic_charge_e": 0.26, "atoms_Å": "Sb 0.000 0.000 0.000; C 2.722 0.201 -2.269; Si 2.216 -1.424 -1.504; C 1.468 -2.624 -2.723; C 3.673 -2.200 -0.633; H 1.892 0.741 -2.720; H 3.468 0.011 -3.047; H 3.178 0.844 -1.514; H 1.084 -3.502 -2.201; H 2.246 -2.959 -3.416; H 0.660 -2.191 -3.309; H 3.381 -3.137 -0.160; H 4.041 -1.536 0.150; H 4.480 -2.393 -1.346; C -1.108 -1.264 3.206; Si -1.535 -1.546 1.409; C -1.285 -3.330 0.905; C -3.346 -1.075 1.178; H -1.733 -1.900 3.839; H -0.059 -1.506 3.371; H -1.281 -0.227 3.498; H -1.526 -3.495 -0.146; H -0.244 -3.603 1.078; H -1.928 -3.979 1.506; H -3.951 -1.681 1.859; H -3.526 -0.027 1.429; H -3.712 -1.251 0.166; C -0.592 0.474 -3.751; Si -1.428 -0.153 -2.186; C -2.231 -1.811 -2.550; C -2.767 1.106 -1.771; H 0.204 -0.176 -4.115; H -1.347 0.548 -4.540; H -0.174 1.471 -3.599; H -2.870 -1.721 -3.433; H -1.495 -2.592 -2.746; H -2.852 -2.142 -1.718; H -3.481 1.161 -2.598; H -2.340 2.102 -1.635; H -3.321 0.848 -0.868; F 1.282 -1.607 1.353; H 1.335 -1.402 -0.097"}}, "rates": {"method": "Transition-state theory for this one path, with no tunnelling or recrossing, for a free precursor molecule in 100 Pa of the co-reactant. It's capped where the step or its reverse would outrun the collisions of hard spheres 5 Å across. Where the two bind by over about 90 kJ/mol, most of the precursor can be held as their complex, and reacts more slowly than this. It's the forward rate alone, in the high-pressure limit, so a small molecule at a reactor's pressure can be far slower, and a surface far faster. The rates aren't checked against measurements, and an error of 10 kJ/mol changes one 8-fold at 300 °C. The methods share their entropies, whose error can be tenfold too, and isn't in the spread.", "200 °C": {"log10_of_the_rate_per_s": {"ωB97M-V": -17.6, "PBE0-D3(BJ)": -17.5, "r²SCAN-D4": -15.2, "ωB97M(2)": -18.5, "CCSD(T)": -19.3}, "spread_across_methods_in_powers_of_ten": 4.2, "in_ωB97M-V": {"set_by": "the saddle", "ΔH_kJ_per_mol": 190, "log10_of_the_prefactor_of_exp(−ΔH/RT)_per_s": 3.3}}, "300 °C": {"log10_of_the_rate_per_s": {"ωB97M-V": -13.9, "PBE0-D3(BJ)": -13.8, "r²SCAN-D4": -11.9, "ωB97M(2)": -14.6, "CCSD(T)": -15.4}, "spread_across_methods_in_powers_of_ten": 3.4, "in_ωB97M-V": {"set_by": "the saddle", "ΔH_kJ_per_mol": 190, "log10_of_the_prefactor_of_exp(−ΔH/RT)_per_s": 3.4}}, "400 °C": {"log10_of_the_rate_per_s": {"ωB97M-V": -11.3, "PBE0-D3(BJ)": -11.2, "r²SCAN-D4": -9.6, "ωB97M(2)": -11.9, "CCSD(T)": -12.5}, "spread_across_methods_in_powers_of_ten": 2.9, "in_ωB97M-V": {"set_by": "the saddle", "ΔH_kJ_per_mol": 191, "log10_of_the_prefactor_of_exp(−ΔH/RT)_per_s": 3.5}}}, "species": [{"species": "Sb(SiMe3)3", "name": "tris(trimethylsilyl)antimony", "formula": "C9H27SbSi3", "spin": "singlet", "starts_relaxed": {"by the learned potential": 32, "by DFT, until clearly higher": 1}, "in_PBE0-D3(BJ)": {"bonds_to_the_centre": [{"ligand": "SiMe3", "count": 3, "distances_Å": {"Sb–Si": 2.568}, "bond_order": 0.94, "relaxed_force_constant_N_per_m": 134, "ligand's_intrinsic_charge_e": 0.07}], "angles_degrees": {"Si–Sb–Si": [98]}, "centre's_charge_e": {"intrinsic": -0.2, "Bader": -0.45}, "dipole_moment_D": 1.35, "highest_filled_level_eV": -5.94, "orbital_gap_eV": 5.6, "zero_point_energy_kJ_per_mol": 880.4, "entropy_at_298_K_J_per_mol_K": 689, "strongest_harmonic_infrared_bands_[cm⁻¹,km/mol]": [[842, 502], [858, 421], [1267, 144], [3041, 101], [3122, 103]], "atoms_Å": "Sb 0.000 0.000 0.000; C 3.138 -0.169 -1.745; Si 2.014 -1.361 -0.830; C 1.602 -2.790 -1.978; C 2.920 -2.027 0.675; H 2.635 0.260 -2.614; H 4.039 -0.682 -2.094; H 3.443 0.655 -1.097; H 0.929 -3.507 -1.508; H 2.523 -3.316 -2.250; H 1.135 -2.439 -2.900; H 2.318 -2.760 1.214; H 3.170 -1.222 1.368; H 3.850 -2.515 0.371; C -0.894 -3.578 0.811; Si -1.105 -1.819 1.436; C -2.939 -1.430 1.557; C -0.340 -1.701 3.147; H -1.420 -4.268 1.478; H -1.300 -3.702 -0.194; H 0.157 -3.870 0.791; H -3.100 -0.410 1.913; H -3.436 -1.531 0.590; H -3.426 -2.114 2.257; H -0.796 -2.431 3.822; H 0.734 -1.896 3.113; H -0.485 -0.706 3.570; C -0.499 0.380 -3.562; Si -1.482 -0.234 -2.084; C -2.105 -1.969 -2.442; C -2.964 0.888 -1.824; H 0.351 -0.270 -3.778; H -1.133 0.410 -4.452; H -0.115 1.387 -3.386; H -2.702 -1.960 -3.359; H -1.285 -2.675 -2.579; H -2.740 -2.339 -1.636; H -3.621 0.865 -2.698; H -2.648 1.920 -1.661; H -3.547 0.577 -0.954"}}, {"species": "HF", "name": "hydrogen fluoride", "formula": "HF", "smiles": "F", "spin": "singlet"}, {"species": "Sb(SiMe3)2F", "name": "fluorobis(trimethylsilyl)antimony", "formula": "C6H18FSbSi2", "spin": "singlet", "starts_relaxed": {"by the learned potential": 32, "by DFT, until clearly higher": 1}, "in_PBE0-D3(BJ)": {"bonds_to_the_centre": [{"ligand": "SiMe3", "count": 2, "distances_Å": {"Sb–Si": 2.591}, "bond_order": 0.91, "relaxed_force_constant_N_per_m": 128, "ligand's_intrinsic_charge_e": 0.08}, {"ligand": "F", "count": 1, "distances_Å": {"Sb–F": 1.956}, "bond_order": 0.59, "relaxed_force_constant_N_per_m": 300, "ligand's_intrinsic_charge_e": -0.62}], "angles_degrees": {"F–Sb–Si": [93, 94], "Si–Sb–Si": [97]}, "centre's_charge_e": {"intrinsic": 0.46, "Bader": 0.39}, "dipole_moment_D": 3.07, "highest_filled_level_eV": -6.23, "orbital_gap_eV": 4.77, "zero_point_energy_kJ_per_mol": 590.7, "entropy_at_298_K_J_per_mol_K": 586, "strongest_harmonic_infrared_bands_[cm⁻¹,km/mol]": [[844, 316], [857, 124], [864, 108], [874, 122], [1269, 114]], "atoms_Å": "Sb 0.000 0.000 0.000; C -1.130 0.342 -3.561; Si 0.421 0.462 -2.515; C 1.640 -0.845 -3.080; C 1.187 2.171 -2.657; H -1.835 1.145 -3.341; H -1.634 -0.611 -3.395; H -0.866 0.406 -4.621; H 1.227 -1.845 -2.934; H 2.575 -0.782 -2.521; H 1.868 -0.723 -4.143; H 1.446 2.379 -3.699; H 0.503 2.951 -2.320; H 2.103 2.244 -2.066; C -2.098 2.994 -0.597; Si -2.253 1.285 0.170; C -3.576 0.268 -0.675; C -2.664 1.470 1.991; H -3.018 3.560 -0.426; H -1.275 3.560 -0.154; H -1.932 2.940 -1.673; H -4.564 0.691 -0.468; H -3.556 -0.760 -0.309; H -3.434 0.239 -1.756; H -1.896 2.042 2.516; H -3.619 1.990 2.117; H -2.744 0.495 2.474; F -0.871 -1.719 -0.335"}}, {"species": "SiHMe3", "name": "trimethylsilane", "formula": "C3H10Si", "smiles": "C[SiH](C)C", "spin": "singlet"}], "run_times": ["search over shapes, conformers and spins, with the learned potential OrbMol-v2, 4 runs (2 to 40 atoms): 10 to 321 s each on 4 vCPUs (AMD EPYC, Intel Xeon).", "PBE0-D3(BJ) relaxations and vibrations, in the DFT code, 2 runs (28 to 40 atoms): 231 to 337 s each on 16 vCPUs (AMD EPYC).", "single points in four functionals, with PBE0's charges and bond orders, in the DFT code, 3 runs (28 to 42 atoms): 164 to 356 s each on 16 vCPUs (AMD EPYC).", "PBE0-D3(BJ) relaxations and vibrations, in the DFT code, 2 runs (2 to 14 atoms): 4 to 22 s each on 4 vCPUs (AMD EPYC).", "single points in four functionals, with PBE0's charges and bond orders, in the DFT code, 2 runs (2 to 14 atoms): 9 to 44 s each on 4 vCPUs (AMD EPYC).", "PBE0 single points without and with spin–orbit coupling, in the DFT code, 2 runs (40 to 42 atoms): 15 to 40 s each on 16 vCPUs (AMD EPYC).", "CCSD(T) in a triple-zeta basis, and MP2 in a quadruple-zeta one, in the DFT code, 3 runs (28 to 42 atoms): 40 to 135 s each on one H200.", "PBE0 single points without and with spin–orbit coupling, in the DFT code, 2 runs (2 to 14 atoms): 3 to 5 s each on 4 vCPUs (AMD EPYC).", "CCSD(T) in a triple-zeta basis, and MP2 in a quadruple-zeta one, in the DFT code (2 atoms): 3 s on 4 vCPUs (AMD EPYC).", "PBE0 single points without and with spin–orbit coupling, in the DFT code (28 atoms): 47 s on 8 vCPUs (AMD EPYC).", "CCSD(T) in a triple-zeta basis, and MP2 in a quadruple-zeta one, in the DFT code (14 atoms): 29 s on 16 vCPUs (Intel Xeon).", "search for the saddle point, with the learned potential OrbMol-v2 (42 atoms): 717 s on 4 vCPUs (Intel Xeon).", "PBE0-D3(BJ) saddle search and vibrations, in the DFT code (42 atoms): 492 s on 16 vCPUs (AMD EPYC)."]}